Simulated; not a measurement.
{"formula": "YPt2Al2", "space_group": "P4/nmm", "property": "Bader charges", "method": {"name": "r²SCAN, with Bader's analysis of the density", "program": "our DFT code", "known_error": "In our tests on over 100 crystals, our DFT code's and VASP's mean charges of an element differed by 0.01 e in the median, and by about 0.3 e at most, in perchlorates, where our DFT code's match a calculation with all the electrons."}, "notes": ["Sites are numbered by element in the order of the structure's list, and are given only where an element's atoms differ by 0.05 e or more.", "A Bader charge is not an oxidation state: in a salt it's usually smaller, and in an alloy it also counts how the atoms share the space.", "Our own script averages the atoms' charges, and gives any maximum of the density on a bond between two like atoms of a non-metal or metalloid to those atoms.", "Electrons between the atoms, as in an electride, count as an atom's unless the density has a maximum there.", "The values leave out spin–orbit coupling."], "values": {"mean_charges_e": {"Y": 1.82, "Pt": -2.78, "Al": 1.87}, "charges_of_unlike_sites_e": {"Pt1": -1.98, "Pt2": -3.59}, "mean_basin_volumes_Å3": {"Y": 15.4, "Pt": 30.9, "Al": 6.8}}, "structure": {"origin_choice": 2, "cell": {"a": 4.143, "c": 10.592}, "sites": [["Y", "2c", 0.25, 0.25, 0.2539], ["Pt", "2a", 0.75, 0.25, 0], ["Pt", "2c", 0.25, 0.25, 0.6374], ["Al", "2b", 0.75, 0.25, 0.5], ["Al", "2c", 0.25, 0.25, 0.8683]], "relaxed_in": "r²SCAN", "starting_structure": "a calculated one from the Alexandria database"}, "ground_state": {"method": "r²SCAN", "program": "our DFT code", "energy_above_hull_meV_per_atom": 8, "magnetic_order": "none"}, "run_times": {"this_property": ["Our DFT code, r²SCAN single point with Bader charges (10 atoms, 486 k-points): 24 s on 4 vCPUs (AMD EPYC)."]}}